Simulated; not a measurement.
{"formula": "HfTiZn2", "space_group": "P4/mmm", "property": "plasma frequency and Fermi velocity", "method": {"name": "r²SCAN", "program": "The DFT code and BoltzTraP2 26.3.1", "known_error": "In our tests on 28 metals, its plasma frequencies missed the measured ones by 13% in the median and were mostly too high, most of all in the magnets Fe and FeSn, at 1.7 and 2.6 times the measured."}, "notes": ["BoltzTraP2 interpolated the bands from 147 irreducible k-points. The sums over the Fermi surface are at 300 K, without spin–orbit coupling. The plasma frequency is Drude's, unscreened. All electrons are taken to have one mean free path λ, which isn't calculated. Correlations that make electrons heavier are left out.", "These are the figures of the magnetic order that is given, and can change much with that order.", "The remaining notes are on the crystal's structure and ground state.", "A non-collinear magnetic order, of which none was calculated, may be lower.", "r²SCAN can give a metal moments that are too large, or that the real one lacks, and can choose the wrong order."], "structure": {"cell": {"a": 4.162, "c": 3.85}, "sites": [["Hf", "1a", 0, 0, 0], ["Ti", "1c", 0.5, 0.5, 0], ["Zn", "2e", 0, 0.5, 0.5]], "relaxed_in": "r²SCAN", "starting_structure": "a calculated one from the Alexandria database"}, "values": {"plasma_frequency_eV": 4.57, "rms_fermi_velocity_1e5_m_per_s": 5.66, "resistivity_times_mean_free_path_1e-16_ohm_m2": 13.6, "lowest_plasma_frequency_eV": 3.6, "highest_plasma_frequency_eV": 4.99, "resistivity_times_mean_free_path_along_best_axis_1e-16_ohm_m2": 11.2, "resistivity_times_mean_free_path_along_worst_axis_1e-16_ohm_m2": 23.8}, "ground_state": {"method": "r²SCAN", "program": "dft", "energy_above_hull_meV_per_atom": 34, "magnetic_order": "antiferromagnetic"}, "notes_on_the_results": {"notes": ["The plasma frequency is 4.99 eV in the ab plane and 3.60 along c, with a root mean square of 4.57. On their own k-mesh, these sums have 0.42 states per eV and atom at the Fermi level.", "The resistivity times λ is 11.2 × 10⁻¹⁶ Ω m² in the ab plane and 23.8 along c, with a harmonic mean of 13.6."]}, "run_times": {"this_property": ["r²SCAN single point with band energies, 3 runs (8 atoms, 1,536 k-points, spin-polarised): from 27 s (bands at 65 k-points) to 49 s (bands at 320 k-points) on 16 vCPUs (Intel Xeon), summing to 1.8 min.", "BoltzTraP2, band interpolation and Boltzmann transport, 2 runs (8 atoms): 8 s (16 bands, 147 irreducible k-points) and 9 s (18 bands, 65 irreducible k-points) on 4 vCPUs (Intel Xeon).", "Together these used 30 vCPU-minutes."]}}